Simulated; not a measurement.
{"fragment": "CH3NH2", "formula": "CH5N", "face": "hexagonal MoSi₂(10-11)", "about": "Part of a network of reactions for the thermal atomic layer deposition of MoSi2 on itself. The slab was cut from the crystal at rev-vdW-DF2's lattice (a = 4.612, c = 6.600 Å), and is 6.8 Å thick, with its lowest 45% of atoms held and Si outermost. In rev-vdW-DF2 it had the lowest surface energy, by only 0.7%, of 24 endings of 6 low-index faces that aren't polar, each in its smallest cell, at chemical potentials midway between those of the film's equilibria with its two neighbouring solids. In rev-vdW-DF2's tests of this slab with Cl, CO and an adatom, a finer k-mesh than the energies' moved an energy of adsorption by up to 0.02 eV (1.5%), a wider cell (where the site was the same) by 0.02 eV (1.3%), and more held layers by 0.03 eV (2.0%), where the percentages are of those energies' mean size. The solid MoSi2 of a cycle's reactions is the usual form, against which this one's static energy is +0.028 eV an atom in rev-vdW-DF2. The film is taken to be this form of the crystal, though it may grow in another, or be amorphous.", "method": "Plane-wave PAW DFT. rev-vdW-DF2 made the structures and vibrations, from starts that learned potentials proposed, and r²SCAN+rVV10, optB88-vdW and RPBE are single points on those structures. optB88-vdW is close kin to rev-vdW-DF2, so their agreement shows little, and RPBE has no dispersion, so it binds large fragments too weakly. A star marks what is adsorbed. Each fragment is alone in its cell on a clean face, where a film that grows is crowded and rough. Energies are electronic, with no zero-point energy unless they say so. The slab is Mo18Si42, with its lowest 27 atoms held, in a cell of 1.07 nm² by 22.5 Å, with a dipole correction. Its k-mesh is 2×2 shifted for structures and 3×3 for energies, which are extrapolated from a Gaussian smearing of 0.2 eV. Each energy had a search for lower electronic states. rev-vdW-DF2's also tested for a magnet, and the other methods have spin only where it found one. Free molecules and solids were relaxed in rev-vdW-DF2 too, in cells and meshes of their own, and each method has one cutoff for them and the slab. Atoms count as bonded within 1.22 times the sum of their covalent radii plus 0.1 Å, and hollows of different stacking aren't told apart. Wavenumbers are with the slab held still, so by the reduced mass the stretch of a bond to one of its atoms is too low, by up to about half where that atom is much the lighter.", "search": "The learned potential PET-MAD relaxed 40 starts, which were made by docking it at random sites. It then tried 16 changes to the lowest. Another learned potential relaxed 96 more starts. DFT relaxed 3 of the proposed structures.", "known_errors": ["Against 9 binding energies of H, O and small molecules on Ru, Rh and Ir, derived from measurements, the mean absolute error was 0.33 eV (29% of the mean size) in rev-vdW-DF2, 0.49 (43%) in r²SCAN+rVV10, 0.33 (29%) in optB88-vdW and 0.29 (25%) in RPBE. In rev-vdW-DF2, all of them were too strong. RPBE's error is mostly that of NH₃ and two alkanes, which it binds too weakly or not at all. In rev-vdW-DF2, 7 differences between them of over 0.2 eV (0.61 on average) were 25% off, and 100% had the right sign. So rev-vdW-DF2 missed our pass mark (0.2 eV and 25%, with differences under 50% off and 85% right in sign). Trends between faces are barely tested. No measured case had a halogen, a precursor or a large ligand, or was on Mo or a compound.", "A random 75 early fragments were searched again, about three times as hard and from another seed. In rev-vdW-DF2 that found a state over 0.1 eV lower (3% of a mean formation energy) in 6 of them, by at most 0.8 eV. The larger ones among them had had about 50 to 65 starts on PET-MAD, where later ones have 112."], "adsorption_energy_eV": {"reaction": "CH3NH2(g) → CH3NH2*", "rev-vdW-DF2": -1.29, "r²SCAN+rVV10": -1.44, "optB88-vdW": -1.27, "RPBE": -0.64, "range": "0.80 eV, 69% of their mean size (0.17 eV without RPBE)", "signs": "agree"}, "formation_energy_eV": {"reaction": "CH4(g) + NH3(g) → CH3NH2* + H2(g)", "rev-vdW-DF2": -0.25, "r²SCAN+rVV10": -0.29, "optB88-vdW": -0.24, "RPBE": 0.52, "range": "0.81 eV, 249% of their mean size (0.05 eV without RPBE)", "signs": "differ, but only by RPBE's"}, "desorption": {"about": "Whole, by detailed balance with an ideal gas, assuming that every collision sticks with no barrier, on 15 sites a nm². It may react sooner. The adsorbate's atoms vibrate harmonically on a rigid slab, with imaginary modes and those under 50 cm⁻¹ raised to that, which understates the entropy of what is loosely bound.", "°C": [200, 300, 400], "rev-vdW-DF2_zero_point_change_on_adsorbing_eV": 0.09, "free_energy_of_adsorption_at_10_Pa_eV": {"rev-vdW-DF2": [0.02, 0.27, 0.52], "r²SCAN+rVV10": [-0.14, 0.12, 0.37], "optB88-vdW": [0.04, 0.29, 0.54], "RPBE": [0.67, 0.92, 1.17]}, "log10_rate_constant_per_s": {"rev-vdW-DF2": [4.3, 6.5, 8.0], "r²SCAN+rVV10": [2.7, 5.2, 6.9], "optB88-vdW": [4.6, 6.7, 8.2], "RPBE": [11.3, 12.2, 12.9], "range": [8.6, 7.0, 6.0], "range_without_RPBE": [1.9, 1.5, 1.3]}}, "in_rev-vdW-DF2": {"bonded": "N to 1 Si", "bonds_to_the_slab_Å": {"N5–Si(s)": [1.98]}, "own_bonds_Å": {"C1–H2": 1.1, "C1–H3": 1.1, "C1–H4": 1.1, "C1–N5": 1.49, "N5–H6": 1.03, "N5–H7": 1.04}, "bader_charge_e": -0.03, "bader_charges_e": {"C1": 0.28, "H2": 0.04, "H3": 0.05, "H4": 0.03, "N5": -1.21, "H6": 0.39, "H7": 0.39}, "work_function_eV": {"clean": 5.07, "with_it": 4.15}, "largest_move_of_a_slab_atom_Å": 0.09, "wavenumbers_cm-1": "74 93 160 215 230 380 665 968 998 1034 1216 1280 1396 1440 1444 1523 2957 3041 3042 3207 3308", "poses_and_their_eV_above_it_on_the_structures_mesh": [["N to 1 Si", 0.0], ["N to 1 Si", 0.14]], "structure_Å": "C1 0.00 0.00 2.35; H2 -0.02 -1.09 2.27; H3 -1.00 0.39 2.12; H4 0.30 0.30 3.37; N5 0.96 0.53 1.35; H6 1.92 0.18 1.52; H7 0.99 1.56 1.38; Si(s) 0.54 0.13 -0.55"}, "run_times": ["a search for a fragment's poses with the learned potential PET-MAD (67 atoms): 195 s on 16 vCPUs (AMD EPYC).", "relaxations with a learned potential, and not DFT (67 atoms): 18 s on one shared H100.", "rev-vdW-DF2 relaxation of a slab, 4 runs (60 to 67 atoms): 35 to 117 s each on 16 vCPUs (AMD EPYC, Intel Xeon).", "rev-vdW-DF2 single point on a slab, with a search for lower electronic states, 3 runs (60 to 67 atoms): 17 to 454 s each on 16 vCPUs (AMD EPYC, Intel Xeon).", "r²SCAN+rVV10 single point on a slab, with a search for lower electronic states, 2 runs (60 to 67 atoms): 61 to 110 s each on 16 vCPUs (AMD EPYC, Intel Xeon).", "optB88-vdW single point on a slab, with a search for lower electronic states, 2 runs (60 to 67 atoms): 37 to 101 s each on 16 vCPUs (Intel Xeon).", "RPBE single point on a slab, with a search for lower electronic states, 2 runs (60 to 67 atoms): 34 to 53 s each on 16 vCPUs (Intel Xeon).", "rev-vdW-DF2 force constants of an adsorbate by finite differences in the DFT code, 2 runs (67 atoms): 170 to 187 s each on 16 vCPUs (AMD EPYC)."]}